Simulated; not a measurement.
{"formula": "YHfCu6", "space_group": "Pmm2", "property": "electric field gradients and quadrupole couplings", "method": {"name": "r²SCAN", "program": "dft", "known_error": "In our tests on 74 crystals, 83 quadrupole couplings of various elements lay typically 10% from the measured ones, and within 25% four times in five, though small ones can be far off."}, "notes": ["The gradients are for atoms at rest. Vzz is the tensor's principal value of largest size. A coupling is the size of eQVzz/h, for the isotope's tabulated quadrupole moment Q (Stone, IAEA, INDC(NDS)-0833, 2021). A site's number counts its element's sites in the structure's order.", "Spin–orbit coupling is left out, which can move the gradients at and beside Hf. In our tests it moved some heavy elements' by next to nothing, and Bi's in Bi₂Se₃ by over half."], "caution": "Some of these results are doubtful; see the notes after them.", "values": {"sites": {"Y": {"Vzz_1e21_V_per_m2": 2.79, "asymmetry": 0.95}, "Hf": {"Vzz_1e21_V_per_m2": 6.84, "asymmetry": 0.34, "isotope": "177Hf", "quadrupole_coupling_size_MHz": 557, "highest_NQR_line_MHz": 118}, "Cu1": {"Vzz_1e21_V_per_m2": 2.12, "asymmetry": 0.21, "Vzz_axis": "along b", "isotope": "63Cu", "quadrupole_coupling_size_MHz": 11.3, "highest_NQR_line_MHz": 5.67}, "Cu2": {"Vzz_1e21_V_per_m2": -2.66, "asymmetry": 0.59, "Vzz_axis": "along b", "isotope": "63Cu", "quadrupole_coupling_size_MHz": 14.1, "highest_NQR_line_MHz": 7.47}, "Cu3": {"Vzz_1e21_V_per_m2": -2.08, "asymmetry": 0.53, "Vzz_axis": "along a", "isotope": "63Cu", "quadrupole_coupling_size_MHz": 11.1, "highest_NQR_line_MHz": 5.79}, "Cu4": {"Vzz_1e21_V_per_m2": 3.88, "asymmetry": 0.04, "Vzz_axis": "at 87° to its shortest bond (to Cu)", "isotope": "63Cu", "quadrupole_coupling_size_MHz": 20.6, "highest_NQR_line_MHz": 10.3}}}, "structure": {"cell": {"a": 4.364, "b": 5.786, "c": 4.751}, "sites": [["Y", "1a", 0, 0, 0], ["Hf", "1d", 0.5, 0.5, 0.2954], ["Cu", "1b", 0, 0.5, 0.9599], ["Cu", "1c", 0.5, 0, 0.4083], ["Cu", "2g", 0, 0.2754, 0.4948], ["Cu", "2h", 0.5, 0.2834, 0.7944]], "relaxed_in": "r²SCAN", "starting_structure": "a calculated one from the Open Quantum Materials Database"}, "ground_state": {"method": "r²SCAN", "program": "dft", "energy_above_hull_meV_per_atom": 64, "magnetic_order": "none"}, "notes_on_the_results": {"notes": ["By Löwdin's projections, Cu1's d orbitals hold 9.70 electrons, and dxy + dx²−y² − (dxz + dyz)/2 − dz² is −0.01, with z along the axis of Vzz; Cu2's d orbitals hold 9.73 electrons, and dxy + dx²−y² − (dxz + dyz)/2 − dz² is +0.03, with z along the axis of Vzz; Cu4's d orbitals hold 9.71 electrons, and dxy + dx²−y² − (dxz + dyz)/2 − dz² is +0.01, with z along the axis of Vzz. These counts move charge from anions to cations, so they compare only between sites with like neighbours, and to about 0.03 electron. A positive imbalance makes Vzz more positive, but uneven p orbitals, which aren't counted, often outweigh it.", "At Y and Hf, a coarser mesh of k-points may change the gradient by up to a quarter, or by 0.04 × 10²¹ V/m² where it is small.", "Where the asymmetry is near 1, Vzz's sign and axis say little."]}, "run_times": {"this_property": ["r²SCAN single point with electric field gradients, 2 runs (8 atoms): 35 s (1,540 k-points) and 66 s (3,120 k-points) on 16 vCPUs (AMD EPYC).", "r²SCAN single point (8 atoms, 672 k-points): 73 s on 4 vCPUs (AMD EPYC).", "Together these used 32 vCPU-minutes."]}}